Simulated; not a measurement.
{"formula": "BaHI", "space_group": "P4/nmm", "property": "lattice thermal conductivity", "of": {"temperature_K": 600}, "method": {"name": "the phonons' Boltzmann equation with three-phonon, four-phonon and isotope scattering, and wave-like tunnelling between branches, on forces from r²SCAN+rVV10", "program": "The DFT code, phono3py 4.13 and FourPhonon 1.3, with our own scripts for the force constants", "known_error": "In our tests near 300 K, some in PBEsol, crystals that were too anharmonic for this method or had imaginary modes came out at 0.3 to 4 times the measured value."}, "notes": ["Wavevectors q are in the reciprocal axes of the conventional cell.", "The values leave out spin–orbit coupling.", "The remaining notes are on the crystal's structure and ground state.", "The gap in r²SCAN+rVV10 is typically 20 to 30% too narrow, by our tests."], "caution": "Some of these results are doubtful; see the notes after them.", "values": {"conductivity_W_per_m_K": null}, "structure": {"origin_choice": 2, "cell": {"a": 4.713, "c": 7.689}, "sites": [["Ba", "2c", 0.25, 0.25, 0.1731], ["H", "2a", 0.75, 0.25, 0], ["I", "2c", 0.25, 0.25, 0.6591]], "relaxed_in": "r²SCAN+rVV10", "starting_structure": "a measured one from the Crystallography Open Database"}, "ground_state": {"method": "r²SCAN+rVV10", "program": "dft", "energy_above_hull_meV_per_atom": 0, "magnetic_order": "none"}, "notes_on_the_results": {"notes": ["The conductivity isn't settled, since at 600 K the calculated widths of its phonons are on average 9.1% of their frequencies, and we trust this perturbation theory only up to 8%. The fitted force constants give no imaginary phonon.", "The solution itself came to 0.97 W/(m K), as a mean over directions. That and the figures below may be far off, and count as no values. In our tests, crystals that were too anharmonic mostly came out at 0.4 to 0.9 times their measured conductivities, but CuI at 4 times. The force constants were fitted to the forces in 108 randomly displaced supercells, with Born charges found by perturbation theory with r²SCAN.", "By direction, the solution came to 1.12 W/(m K) in the plane of a and b, and 0.67 along c.", "The heat capacity is 1.34 MJ/(m³ K). In displacements as large as classical thermal motion's, the cubic forces are 29% of the harmonic ones. The strongest bonds set that figure, which says little of a loosely held atom. Over all the modes, most of which carry little heat, the phonons' widths are on average 9.1% of their frequencies. Four-phonon collisions make 29% of the scattering of those that carry the heat.", "Half of the heat is carried by phonons below 45 cm⁻¹, and nine tenths below 84, in a spectrum that reaches 913 and whose widest gap runs from 121 to 689. Half is carried by free paths of over 5.7 nm, in modes that hold 3.5% of the heat capacity. Half is carried by phonons that are faster than 1.6 km/s, and half by those that live longer than 3.6 ps. These medians follow whichever modes still carry the heat, so more scattering can raise them.", "By frequency, in steps of 10 cm⁻¹ from zero, the shares of the heat are 3, 14, 13, 14, 12, 9, 13, 9, 7 and 3%, with 4% above 100. By branch, counted from the lowest at each wavevector, the first 6 carry 21, 19, 23, 6, 10 and 6%, and the other 12 together 15%.", "These are the 8 modes with the largest shares of the heat on this mesh of 2,025 wavevectors, each with its number of equivalent wavevectors, its frequency, speed and lifetime, and their joint share: branch 3 at q = (1/15, 0, 0), ×4, 15 cm⁻¹, 3.2 km/s, 38 ps, 4.0%; branch 3 at q = (1/15, 0, 1/9), ×8, 21 cm⁻¹, 3.1 km/s, 11 ps, 1.9%; branch 1 at q = (1/15, 1/15, 0), ×4, 12 cm⁻¹, 1.7 km/s, 65 ps, 1.8%; branch 1 at q = (1/15, 0, 0), ×4, 9 cm⁻¹, 2.0 km/s, 32 ps, 1.3%; branch 2 at q = (1/15, 1/15, 1/9), ×8, 15 cm⁻¹, 1.8 km/s, 23 ps, 1.2%; branch 3 at q = (2/15, 1/15, 1/9), ×16, 38 cm⁻¹, 3.1 km/s, 4.7 ps, 1.2%; branch 3 at q = (1/15, 1/15, 1/9), ×8, 27 cm⁻¹, 3.3 km/s, 6.3 ps, 1.1%; branch 3 at q = (2/15, 0, 1/9), ×8, 34 cm⁻¹, 3.0 km/s, 7.9 ps, 1.0%. The modes nearest Γ also stand for the longer waves that the mesh misses, so their shares, and those of the lowest frequencies, depend on the mesh. The four-phonon rates are sampled at random, so the lifetime and share of a mode that is scattered mostly that way can be far off.", "It would be 52% higher without four-phonon scattering, the same with one isotope of each element, and 1% lower by relaxation times, which treat every collision as resisting the flow. Tunnelling between modes gives 13% of it, or 0.13 W/(m K), which is left out of the shares of the heat above. Our own correction for the longest sound waves, which phono3py's mesh samples poorly, gives 6% of the conductivity. In grains of 100 nm, whose walls scatter every phonon, it is 0.87 W/(m K), or 90% as much. That includes 0.13 W/(m K) of tunnelling, which was calculated again with the walls' scattering added to the modes' widths. Of the heat in those grains, tunnelling aside, half is carried below 50 cm⁻¹ and nine tenths below 86, and the lowest three branches carry 58%. With tunnelling, the conductivity within such a grain is 0.99 W/(m K) along a, 0.99 along b and 0.61 along c. Tunnelling isn't calculated again for the mean values without four-phonon scattering and with one isotope of each element, but is held at 0.13 W/(m K).", "By the fitted force constants, the lowest optical mode at Γ is 65 cm⁻¹, moving the atoms mostly perpendicular to c, with 63% of its kinetic energy on I and 37% on Ba; and the lowest mode of the waves that double the cell, at Z, is 34 cm⁻¹, moving the atoms mostly perpendicular to c, with 66% of its kinetic energy on Ba and 34% on I. Under 40 cm⁻¹ the fit can be off by tens of cm⁻¹, and can hide a weak instability. A mode can be low because its atoms are heavy, so these shares needn't show which atom is held most loosely.", "At 600 K its phonons are strongly damped. Heat then also shifts their frequencies, which is left out, and can change the value by a third or more. Hydrogen's zero-point motion is large, and its effect on the force constants is left out. In our test, r²SCAN gave LiH 1.5 times its measured conductivity, and NaH 3 times a pressed pellet's.", "A separate calculation of its harmonic spectrum, by frozen waves, found no imaginary mode at its own wavevectors."]}, "run_times": {"this_property": ["Drawing of randomly displaced supercells: 1 s on 4 vCPUs (AMD EPYC).", "r²SCAN+rVV10 single point, 88 runs: from 7 s (18 atoms, 2×2×2 k-mesh) to 18 s (30 atoms, 6 k-points) on 4 vCPUs (AMD EPYC), summing to 19 min.", "r²SCAN+rVV10 single point, 24 runs (30 atoms): from 6 s to 10 s (both of those: 2×2×2 k-mesh) on 16 vCPUs (AMD EPYC), summing to 3.0 min.", "r²SCAN DFPT permittivity and Born charges with their ground state (6 atoms, 75 k-points, further k-points of its own for the field's response): 18 s on 4 vCPUs (AMD EPYC).", "phono3py and FourPhonon, phonon Boltzmann transport with three-phonon scattering and randomly sampled four-phonon processes, after a fit of force constants to given forces (6 atoms, 2,025 three-phonon q-points): 3.2 min on 16 vCPUs (Intel Xeon).", "Together these used 3.0 vCPU-hours."]}}